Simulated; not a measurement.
{"formula": "KAgNiCl6", "space_group": "P312", "property": "band gap", "method": {"name": "HSE06, without phonons or spin–orbit coupling", "program": "dft", "known_error": "In our tests on 44 magnetic insulators of 3d metals, HSE06 missed the measured gap, mostly an edge of absorption, by 0.7 eV on average, and was usually too wide."}, "notes": ["Whether the gap is direct is judged in the zone of the magnetic cell, which is twice as large as the crystal's primitive cell and folds its bands.", "HSE06 can hold up moments and open a false gap in a compound that is really a metal, as many with one d electron or a mixed valence are.", "The remaining notes are on the crystal's structure and ground state.", "r²SCAN+U+rVV10 can choose the wrong magnetic order, or give one to a crystal that really has none."], "structure": {"cell": {"a": 6.324, "c": 6.812}, "sites": [["K", "1a", 0, 0, 0], ["Ag", "1d", "1/3", "2/3", 0.5], ["Ni", "1f", "2/3", "1/3", 0.5], ["Cl", "6l", 0.374, 0.0121, 0.7051]], "relaxed_in": "r²SCAN+U+rVV10 (U = 2.4 eV on Ni)", "starting_structure": "a calculated one from the Alexandria database"}, "values": {"band_gap_eV": 1.39, "gap_type": "direct", "least_direct_gap_eV": 1.39, "sizes_of_the_largest_moments_within_atomic_spheres_μB": {"Ni": 1.69, "Ag": 0.63, "Cl": 0.23}}, "ground_state": {"method": "r²SCAN+U+rVV10", "program": "dft", "energy_above_hull_meV_per_atom": 80, "band_gap_eV": 0.59, "magnetic_order": "antiferromagnetic"}, "run_times": {"this_property": ["HSE06 single point with band energies (18 atoms, 32 k-points, bands at 3 k-points, spin-polarised): 3.7 min on 16 vCPUs (Intel Xeon)."]}}